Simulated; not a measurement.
{"formula": "LaYAl", "space_group": "P-6m2", "property": "Bader charges", "method": {"name": "r²SCAN, with Bader's analysis of the density", "program": "our DFT code", "known_error": "In our tests on over 100 crystals, our DFT code's and VASP's mean charges of an element differed by 0.01 e in the median, and by about 0.3 e at most, in perchlorates, where our DFT code's match a calculation with all the electrons."}, "notes": ["Sites are numbered by element in the order of the structure's list, and are given only where an element's atoms differ by 0.05 e or more.", "A Bader charge is not an oxidation state: in a salt it's usually smaller, and in an alloy it also counts how the atoms share the space.", "Our own script averages the atoms' charges, and gives any maximum of the density on a bond between two like atoms of a non-metal or metalloid to those atoms.", "Electrons between the atoms, as in an electride, count as an atom's unless the density has a maximum there."], "caution": "The crystal's structure or ground state is in some doubt; see the notes after the results.", "values": {"mean_charges_e": {"La": 0.71, "Y": 1.24, "Al": -1.96}, "charges_of_unlike_sites_e": {"Al1": -2.0, "Al2": -1.91}, "mean_basin_volumes_Å3": {"La": 28.0, "Y": 20.3, "Al": 37.9}}, "structure": {"cell": {"a": 5.418, "c": 6.776}, "sites": [["La", "2g", 0, 0, 0.2351], ["Y", "1c", "1/3", "2/3", 0], ["Y", "1f", "2/3", "1/3", 0.5], ["Al", "1d", "1/3", "2/3", 0.5], ["Al", "1e", "2/3", "1/3", 0]], "relaxed_in": "r²SCAN", "starting_structure": "a calculated one from the Alexandria database"}, "ground_state": {"method": "r²SCAN", "program": "our DFT code", "energy_above_hull_meV_per_atom": 63, "magnetic_order": "antiferromagnetic"}, "notes_on_the_results": {"notes": ["The remaining notes are on the crystal's structure and ground state.", "The crystal's relaxation began in space group P6_3/mmc with 6 atoms in the primitive cell, and didn't keep that symmetry.", "Only some starts reach its moments, and DFT often gives such a metal moments that the real one lacks, so this one's may not be real."]}, "run_times": {"this_property": ["Our DFT code, r²SCAN single point with Bader charges, 2 runs (12 atoms, 324 k-points, spin-polarised): 33 to 42 s each on 16 vCPUs (AMD EPYC)."]}}